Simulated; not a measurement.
{"formula": "AgRhS2", "space_group": "R-3m", "property": "relaxed structure and formation energy", "method": {"name": "r²SCAN", "program": "dft", "known_error": "On compounds other than oxides and halides in our tests, it missed measured formation enthalpies by 0.06 eV per atom and volumes by 1.6% on average. Its competing phases and elements may have used any of our builds. Put on one zero, their energies agreed within 0.13 meV per atom in nine of ten, but about one magnetic run in fifty ended in another state."}, "notes": ["The hull is built from a list of measured and predicted phases of these elements, in the same method. Most of those were relaxed by a learned potential and then loosely by DFT, which in a few left the potential's cell as it was.", "In our tests the cohesive energies of 22 transition metals missed by 0.4 eV per atom on average, and a compound carries its elements' errors in proportion.", "The formation energy is relative to fcc Ag, fcc Rh and orthorhombic S₈.", "r²SCAN puts Cu's and Ag's filled d levels too high, so such a compound's gap is typically 0.6 to 1.1 eV too narrow, and can close."], "caution": "Some of these results are doubtful; see the notes after them.", "values": {"formation_energy_eV_per_atom": -0.465, "energy_above_hull_meV_per_atom": 0, "cohesive_energy_eV_per_atom": 4.02, "band_gap_eV": 0.91, "gap_is_direct": false, "least_direct_gap_eV": 1.19, "density_g_per_cm3": 5.9, "volume_Å3_per_atom": 19.33, "magnetic_order": "none", "dimensions_of_bonding": 3, "is_polar": false, "nearest_neighbours_Å": {"Ag–S": 2.37, "Rh–S": 2.37}, "neighbours": {"Ag": "2 S at 2.37 Å (180° apart)", "Rh": "6 S at 2.37 Å [RhS₆ octahedron, angles 83 to 97°]", "S": "3 Rh at 2.37 Å and 1 Ag at 2.37 Å"}, "shortest_distances_of_other_pairs_Å": {"Ag–Ag": 3.53, "Rh–Rh": 3.53}, "lowest_mixture_of_other_formulas": [{"formula": "Rh2S3", "space_group": "Pbcn", "share_of_atoms": 0.625, "formation_energy_eV_per_atom": -0.626, "structure_is_from": "the Materials Project"}, {"formula": "Ag2S", "space_group": "Cmcm", "share_of_atoms": 0.375, "formation_energy_eV_per_atom": -0.125, "structure_is_from": "the Materials Project"}], "energy_above_that_mixture_meV_per_atom": -27}, "structure": {"cell": {"a": 3.534, "c": 21.439}, "sites": [["Ag", "3a", 0, 0, 0], ["Rh", "3b", 0, 0, 0.5], ["S", "6c", 0, 0, 0.1107]], "relaxed_in": "r²SCAN", "before_relaxation": {"source": "a calculated one from the Open Quantum Materials Database", "space_group": "R-3m", "cell": {"a": 3.572, "c": 21.493}, "sites": [["Ag", "3a", 0, 0, 0], ["Rh", "3b", 0, 0, 0.5], ["S", "6c", 0, 0, 0.1114]]}}, "notes_on_the_results": {"notes": ["A learned potential took the relaxation's first steps, and DFT finished it. Its relaxation looked for no distortion of lower symmetry, except any that an order of spins or orbitals brings. A separate calculation of its harmonic phonons, in the same method, gave an imaginary mode. That may mean that the crystal would distort at 0 K. These values are for the structure as given.", "Through its 6 S, Rh shares edges with 6 Rh. That count leaves out Ag.", "Another structure of this formula, one from OQMD in space group P2_1/m, is level with the crystal, and has nearly the same volume.", "No moments survive from a start with parallel spins.", "The band gap is indirect, from a point near k = (0.01, 0.15, 1.33) to a point near k = (0, 0.3, 0.89). The least direct gap lies at a point near k = (0, 0.28, 0.95). Here k is in the reciprocal axes of the conventional cell."]}, "run_times": {"relaxation_and_ground_state": ["The learned potential PET-MAD, first guess at the structure, which DFT may not use (4 atoms): 11 s on 4 vCPUs (AMD EPYC).", "r²SCAN single point, 2 runs (4 atoms): 5 s (196 k-points, spin-polarised) and 5 s (578 k-points) on 4 vCPUs (AMD EPYC).", "r²SCAN relaxation (4 atoms, 256 k-points, 5 steps): 6 s on 4 vCPUs (AMD EPYC).", "r²SCAN single point with band energies, 3 runs (4 atoms, 196 k-points): from 5 s (bands at 96 k-points) to 6 s (bands at 43 k-points) on 4 vCPUs (AMD EPYC), summing to 16 s.", "Together these used 2.9 vCPU-minutes."]}}